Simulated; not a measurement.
{"formula": "Cs2KCd2Cl7", "space_group": "I4/mmm", "property": "refractive index and optical absorption", "method": {"name": "r²SCAN+rVV10 by independent particles, moved to HSE06's gap, without excitons, local fields, phonons or spin–orbit coupling", "program": "dft", "known_error": "In our tests on 54 crystals with direct gaps over 1.2 eV, it missed the refractive index measured below the gap by 3% on average, while Abbe numbers were about a quarter too high, and absorption near the edge was often only half the measured."}, "notes": ["The onsets share the error of HSE06's gap. In our tests on 31 oxides and halides of Zn, Cd, Ga, In, Ge, Sn or Sb, HSE06's gap was nearly always narrower than the measured one, by 0.55 eV on average.", "The remaining notes are on the crystal's structure and ground state.", "The gap of a halide in r²SCAN+rVV10 is typically 25 to 35% too narrow, by our tests."], "structure": {"cell": {"a": 5.198, "c": 26.935}, "sites": [["Cs", "4e", 0, 0, 0.1799], ["K", "2a", 0, 0, 0], ["Cd", "4e", 0, 0, 0.4032], ["Cl", "2b", 0, 0, 0.5], ["Cl", "4e", 0, 0, 0.3077], ["Cl", "8g", 0, 0.5, 0.0901]], "relaxed_in": "r²SCAN+rVV10", "starting_structure": "a calculated one from the Alexandria database"}, "values": {"refractive_index_at_long_wavelengths": 1.72, "electronic_permittivity": 2.94, "refractive_index_at_589_nm": 1.74, "refractive_index_at_589_nm_by_polarisation": {"across c": 1.74, "along c": 1.75}, "birefringence_at_long_wavelengths": 0.006, "birefringence_at_589_nm": 0.006, "abbe_number": 36, "onset_of_direct_absorption_at_1_per_μm_eV": 4.51, "onset_above_band_gap_eV": 0.63, "onset_of_direct_absorption_at_10_per_μm_eV": 6.04, "direct_absorption_at_589_nm_per_μm": 0, "efficiency_of_an_ideal_solar_cell_0.5_μm_thick_by_direct_absorption_percent": 0.0}, "ground_state": {"method": "r²SCAN+rVV10", "program": "dft", "energy_above_hull_meV_per_atom": 28, "magnetic_order": "none"}, "notes_on_the_results": {"notes": ["Every transition is moved up by 0.78 eV, which makes the least direct gap 4.50 eV, as in HSE06. The band gap in HSE06 is 3.88 eV, and without phonons nothing is absorbed between the two.", "The transition across r²SCAN+rVV10's least direct gap, at Γ, is allowed: its Kane energy 2|p|²/m is 1.73 eV, as a mean over polarisations (2.6 across c and 0.00 along c). That is summed over the 2 transitions within about 0.03 eV of the lowest. Another strong transition lies only 0.12 eV higher, and isn't counted.", "Some polarisation reaches 1 per μm at 4.50 eV, and at 4.61 eV all of them do, a spread of 0.11 eV. By axis, it is first reached at 4.50 eV across c and 4.61 eV along c.", "Up to 11 eV, the mean ε₂, smoothed by 0.1 eV, has peaks of 2.8 at 8.3 eV and 3.5 at 9.8 eV."]}, "run_times": {"this_property": ["HSE06 single point with band energies (12 atoms, 25 k-points, bands at 4 k-points): 10 s on 16 vCPUs (AMD EPYC).", "r²SCAN+rVV10 single point with independent-particle optics (12 atoms, 64 k-points, 122 bands, k·p interpolation between the k-points): 82 s on 4 vCPUs (Intel Xeon).", "r²SCAN+rVV10 single point with independent-particle optics (12 atoms, 64 k-points, 1 k-point for the optics, 31 empty bands): 49 s on 4 vCPUs (Intel Xeon).", "Together these used 11 vCPU-minutes."]}}